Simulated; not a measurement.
{"formula": "Rb2ThI4Cl2", "space_group": "C2/m", "property": "spin–orbit splittings at the band edges", "method": {"name": "r²SCAN with spin–orbit coupling", "program": "our DFT code", "known_error": "In our tests on 11 semiconductors with no atom heavier than tellurium, r²SCAN's split-off energies were typically 5% under the measured ones (in Carrier and Wei, arXiv:cond-mat/0403409), while its gaps are usually too narrow, and its spin splittings have had only one test against measurement (Sakano et al., arXiv:1205.3005)."}, "notes": ["The bands, and so the gap, were made self-consistent with spin–orbit coupling, with no atom moved.", "The crystal has an inversion, which with time reversal keeps every level twofold, so no band's spins are split.", "Coordinates of k are in the reciprocal axes of the conventional cell.", "The remaining notes are on the crystal's structure and ground state.", "The gap of a halide in r²SCAN+rVV10 is typically 25 to 35% too narrow, by our tests.", "With spin–orbit coupling a gap in r²SCAN+rVV10 is usually too narrow, so it needn't be nearer the real one than the gap without."], "caution": "Some of these results are doubtful; see the notes after them.", "values": {"r²SCAN_gap_without_the_coupling_eV": 3.63, "r²SCAN_gap_with_the_coupling_eV": 3.51, "valence_top_at": "near k = (0.25, 0, 0.38)", "conduction_bottom_at": "near k = (0.28, 0, 0.11)", "valence_spin_splitting_meV": 0, "valence_spin_splitting_coefficient_α_eV_Å": 0, "conduction_spin_splitting_meV": 0, "conduction_spin_splitting_coefficient_α_eV_Å": 0}, "structure": {"cell": {"a": 13.223, "b": 8.474, "c": 6.537, "beta": 98.54}, "sites": [["Rb", "4i", 0.3425, 0, 0.7091], ["Th", "2a", 0, 0, 0], ["I", "8j", 0.1077, 0.2618, 0.7848], ["Cl", "4i", 0.1537, 0, 0.3069]], "relaxed_in": "r²SCAN+rVV10", "starting_structure": "a calculated one from the Alexandria database"}, "ground_state": {"method": "r²SCAN+rVV10", "program": "our DFT code", "energy_above_hull_meV_per_atom": 24, "magnetic_order": "none"}, "repeats": [{"of": "a study of the band edges with spin–orbit coupling", "report": ["VASP calculated the crystal again in r²SCAN with spin–orbit coupling, self-consistently and with no atom moved. VASP's levels were taken at the k-points of our DFT code's edges. The bands without the coupling are our DFT code's.", "Band gap with the coupling: 3.42 eV, indirect, from a point near k = (0.25, 0, 0.38) to a point near k = (0.28, 0, 0.11). At the valence edge's k-point the direct gap is only 4.5 meV wider. Here k is in the reciprocal axes of the conventional cell.", "Without the coupling, the valence edge at the zone-boundary point k = (0, 0, 0.5) has three levels within 280 meV. With it, the second pair of levels there lies 64 meV lower than the first, and the third 193 meV lower. The closest fit to one threefold level has a split-off energy of under 1 meV. That doesn't count as a value, since the fit misses one of the levels by 63 meV.", "Without the coupling, the conduction edge isn't a threefold level that lies clear of the other bands, so it gets no split-off energy.", "The crystal has an inversion, which with time reversal keeps every level twofold, so no band's spins are split."]}], "notes_on_the_results": {"notes": ["Without the coupling, the valence edge at the zone-boundary point k = (0, 0, 0.5) has three levels within 280 meV. With it, the second pair of levels there lies 66 meV lower than the first, and the third 189 meV lower. The closest fit to one threefold level has a split-off energy of under 1 meV. That doesn't count as a value, since the fit misses one of the levels by 66 meV.", "Without the coupling, the conduction edge isn't a threefold level that lies clear of the other bands, so it gets no split-off energy."]}, "run_times": {"this_property": ["Our DFT code, r²SCAN single point, 2 runs (9 atoms): 11 s (30 k-points) and 23 s (120 k-points) on 4 vCPUs (Intel Xeon).", "Our DFT code, r²SCAN single point with band energies (9 atoms, 30 k-points, bands at 75 k-points): 14 s on 16 vCPUs (Intel Xeon).", "Our DFT code, r²SCAN single point with band energies, 3 runs (9 atoms, 30 k-points): from 16 s (bands at 34 k-points) to 27 s (bands at 30 k-points) on 4 vCPUs (Intel Xeon), summing to 63 s.", "Our DFT code, r²SCAN+SOC single point with band energies (9 atoms, 30 k-points, with a search for the band edges over many further k-points): 16 s on 16 vCPUs (Intel Xeon).", "Together these used 14 vCPU-minutes."]}}